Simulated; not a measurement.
{"formula": "HfFeAl2", "space_group": "P2_1/m", "property": "relaxed structure and formation energy", "method": {"name": "r²SCAN", "program": "dft", "known_error": "On magnetic metals in our tests, it missed measured formation enthalpies by 0.08 eV per atom and volumes by 2% on average. Its competing phases and elements may have used any of our builds. Put on one zero, their energies agreed within 0.13 meV per atom in nine of ten, but about one magnetic run in fifty ended in another state."}, "notes": ["A learned potential took the relaxation's first steps, and DFT finished it. No distortion of lower symmetry was looked for, except any that an order of spins or orbitals brings, so the crystal may be unstable against one.", "The values with spin–orbit coupling rest on a further run, with no atom moved and the spins started along c. All the others leave it out.", "The hull is built from a list of measured and predicted phases of these elements, in the same method. Most of those were relaxed by a learned potential and then loosely by DFT, which in a few left the potential's cell as it was.", "In our tests the cohesive energies of 22 transition metals missed by 0.4 eV per atom on average, and a compound carries its elements' errors in proportion.", "The states at the Fermi level are averaged over about 0.1 eV.", "The formation energy is relative to hcp Hf, ferromagnetic bcc Fe and fcc Al.", "Our list of phases has no other structure of this formula, so none was compared.", "r²SCAN puts the magnetic metals Cr, Fe and Co too low in energy beside many of their compounds, so one that has been made can seem unstable, most of all where that element is among its competing phases. In our tests, the formation energies of CoSb, Co₂P, Zr₂Co, HfCo₂, FeGe, FeSi and Cr₃Si lay about 0.1 to 0.2 eV per atom above measured ones, but those of Pt's alloys with Cr or Fe (CrPt₃, FePt, FePt₃ and Fe₃Pt) lay about as far below.", "r²SCAN can give a metal moments that are too large, or that the real one lacks, and can choose the wrong order."], "structure": {"cell": {"a": 4.132, "b": 6.402, "c": 5.138, "beta": 111.15}, "sites": [["Hf", "2e", 0.0611, 0.25, 0.1455], ["Fe", "2e", 0.8338, 0.25, 0.5892], ["Al", "4f", 0.3859, 0.0507, 0.7239]], "relaxed_in": "r²SCAN", "before_relaxation": {"source": "a calculated one from the Alexandria database", "space_group": "Cmcm", "cell": {"a": 3.904, "b": 9.333, "c": 6.905}, "sites": [["Hf", "4c", 0, 0.0712, 0.25], ["Fe", "4c", 0, 0.7803, 0.25], ["Al", "8f", 0, 0.3547, 0.0538]]}}, "values": {"formation_energy_eV_per_atom": -0.338, "energy_above_hull_meV_per_atom": 87, "cohesive_energy_eV_per_atom": 4.89, "band_gap_eV": 0.0, "states_at_fermi_level_per_eV_per_atom": 0.35, "unenhanced_sommerfeld_coefficient_mJ_per_K2_per_mol_of_atoms": 0.83, "density_g_per_cm3": 7.55, "volume_Å3_per_atom": 15.84, "magnetic_order": "antiferromagnetic", "kind_of_order_is_decided_in_this_method": true, "net_moment_μB_per_formula_unit": 0.0, "formation_energy_with_spin_orbit_eV_per_atom": -0.338, "band_gap_with_spin_orbit_eV": 0.0, "states_at_fermi_level_with_spin_orbit_per_eV_per_atom": 0.36, "dimensions_of_bonding": 3, "is_polar": false, "nearest_neighbours_Å": {"Fe–Al": 2.46, "Hf–Fe": 2.67}, "neighbours": {"Hf": "5 Fe (2 at 2.67 to 2.76 and 3 at 3.18 to 3.44 Å), 10 Al at 2.88 to 3.20 Å and 2 Hf at 3.49 Å", "Fe": "6 Al (2 at 2.46, 2 at 2.48 and 2 at 2.54 Å) and 3 Hf (1 at 2.67, 1 at 2.76 and 1 at 3.18 Å)", "Al": "3 Fe (1 at 2.46, 1 at 2.48 and 1 at 2.54 Å), 3 Al (1 at 2.55, 1 at 2.73 and 1 at 2.86 Å) and 5 Hf at 2.88 to 3.20 Å"}, "shortest_distances_of_other_pairs_Å": {"Fe–Fe": 3.73}, "lowest_mixture_of_other_formulas": [{"formula": "Hf2FeAl3", "space_group": "P6_3/mmc", "share_of_atoms": 0.6, "formation_energy_eV_per_atom": -0.466, "structure_is_from": "Alexandria"}, {"formula": "HfFe6Al6", "space_group": "Immm", "share_of_atoms": 0.325, "formation_energy_eV_per_atom": -0.33, "structure_is_from": "the Materials Project"}, {"formula": "HfAl2", "space_group": "P6_3/mmc", "share_of_atoms": 0.075, "formation_energy_eV_per_atom": -0.512, "structure_is_from": "the Materials Project"}], "energy_above_that_mixture_meV_per_atom": 87}, "notes_on_the_results": {"notes": ["The crystal's relaxation began in space group Cmcm with 8 atoms in the primitive cell, and didn't keep that symmetry."]}, "run_times": {"relaxation_and_ground_state": ["The learned potential PET-OMat, first guess at the structure, which DFT may not use (8 atoms): 8 s on 4 vCPUs (AMD EPYC).", "r²SCAN single point, 16 runs (8 atoms): from 13 s (72 k-points, spin-polarised) to 36 s (400 k-points, spin-polarised, light settings) on 4 vCPUs (Intel Xeon), summing to 6.7 min.", "r²SCAN single point, 25 runs (spin-polarised): from 5 s (16 atoms, 144 k-points, light settings) to 43 s (16 atoms, 350 k-points) on 16 vCPUs, summing to 9.2 min.", "r²SCAN relaxation, 8 runs (spin-polarised): from 11 s (8 atoms, 800 k-points, 4 steps) to 89 s (16 atoms, 160 k-points, 9 steps) on 16 vCPUs, summing to 5.8 min.", "r²SCAN single point with band energies (16 atoms, 350 k-points, bands at 270 k-points, spin-polarised): 23 s on 16 vCPUs (AMD EPYC).", "r²SCAN single point with density of states (16 atoms, 72 k-points, 576-point k-mesh for the density of states, spin-polarised): 36 s on 16 vCPUs (Intel Xeon).", "r²SCAN+SOC single point with density of states (16 atoms, 72 k-points, 576-point k-mesh for the density of states): 3.9 min on 16 vCPUs (Intel Xeon).", "Together these used 5.8 vCPU-hours."]}}